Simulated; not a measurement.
{"formula": "ZnTiF6", "space_group": "R-3", "property": "electronic permittivity and Born charges", "method": {"name": "HSE06 perturbation theory, with the ions held, on the structure from r²SCAN", "program": "our DFT code", "known_error": "In our tests of HSE06 on 19 crystals without moments, the electronic permittivity was typically 2% from the measured one, and at worst 35% too low."}, "notes": ["The indices and the reflectance, at normal incidence, hold well below the gap and above the vibrations, and the polarisability is by Clausius and Mossotti's relation. A single permittivity is a mean over directions, and the single index and the reflectance follow from the mean electronic permittivity. The principal indices are listed lowest first, and the birefringence is their spread.", "Tensors have x along a and y in the plane of a and b, and a Born tensor is that of the atom at its site's listed position, with a row for each direction of the field.", "The structure's stability wasn't tested in HSE06.", "The remaining notes are on the crystal's structure and ground state.", "The gap of a halide in r²SCAN is typically 25 to 35% too narrow, by our tests."], "structure": {"cell": {"a": 5.147, "c": 13.513}, "sites": [["Zn", "3a", 0, 0, 0], ["Ti", "3b", 0, 0, 0.5], ["F", "18f", 0.0135, 0.4004, 0.2468]], "relaxed_in": "r²SCAN", "starting_structure": "a calculated one from the Materials Project"}, "values": {"electronic_permittivity": 2.38, "refractive_index": 1.54, "principal_refractive_indices": [1.539, 1.539, 1.551], "birefringence": 0.012, "reflectance_below_the_gap": 0.046, "electronic_polarisability_Å3_per_formula_unit": 7.78, "electronic_permittivity_tensor": [[2.37, 0, 0], [0, 2.37, 0], [0, 0, 2.41]], "born_charges_e": [{"site": "Zn", "mean": 2.65, "tensor": [[2.59, -0.35, 0], [0.35, 2.59, 0], [0, 0, 2.77]]}, {"site": "Ti", "mean": 4.75, "tensor": [[4.73, 0.34, 0], [-0.34, 4.73, 0], [0, 0, 4.79]]}, {"site": "F", "mean": -1.23, "tensor": [[-1.31, -0.53, 0.66], [-0.53, -1.13, 0.54], [0.65, 0.54, -1.26]]}]}, "ground_state": {"method": "r²SCAN", "program": "our DFT code", "energy_above_hull_meV_per_atom": 0, "magnetic_order": "none"}, "notes_on_the_results": {"notes": ["The remaining notes are on the crystal's structure and ground state.", "An estimate puts this formula's other structure higher. It rests on a stored DFT result in ABINIT's r²SCAN, shifted by a fit to the scale of our DFT code's r²SCAN. Only the shift depends on a structure that a learned potential relaxed."]}, "run_times": {"this_property": ["Our DFT code, HSE06 single point (8 atoms, 3×3×3 k-mesh): 7 s on 16 vCPUs (AMD EPYC).", "Our DFT code, HSE06 DFPT permittivity and Born charges with their ground state (8 atoms, 3×3×3 k-mesh, further k-points of its own for the field's response): 18 s on 16 vCPUs (AMD EPYC).", "Together these used 6.7 vCPU-minutes."]}}